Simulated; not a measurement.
{"formula": "GaN", "space_group": "P6_3mc", "property": "point defect", "of": {"defect": "B on Ga's site"}, "method": {"name": "HSE06 supercell at one k-point, with the atoms relaxed from where r²SCAN left them after a search in PBEsol, and corrected for its size, with r²SCAN's changes of energy in a larger supercell of 140 atoms", "program": "VASP 6.6.1, with our DFT code for the band gap and the permittivities, and pydefect 0.10.1 for the correction", "known_error": "This sort of defect wasn't checked systematically, but donors' levels deeper than 0.1 eV were 0.3 eV from measured ones on average, and anion vacancies' 0.5 eV; those tests had no larger supercell and no relaxation in the hybrid. This method failed a later check on impurities of many sorts, though it would have passed without the cases in Ge. It missed 11 of 52 measured levels, and we allowed at most a fifth. With each missed one put at a band edge, it was off by 17% of the gap on average, and a guess of mid-gap by 24%. That leaves out 54 more, which it hadn't settled or hadn't been run for. Of the 33 in hosts other than Ge it missed 2, and was off by 9%, against that guess's 24%."}, "notes": ["Charges from +2 to −2 were calculated, in a supercell of 72 atoms whose images lie 9.5 Å apart. There, at one mean-value k-point, away from Γ, VASP relaxed 19 defect structures with PBEsol, and then, with r²SCAN, the best at each charge that the defect held. A relaxation stops, often at its first step in the second functional, once it is predicted to gain under 4 meV more in the first or 8 meV in the second, and that gain is counted. One that runs out of steps may have up to 50 meV left. The size correction (after Kumagai and Oba) uses a static permittivity of 9.6 to 10.6 by axis.", "An electron that might trap itself beside it wasn't sought. Only the nearest neighbours are listed, so longer bonds may be left out.", "The remaining notes are on the crystal's structure and ground state.", "The gap in r²SCAN is typically 20 to 30% too narrow, by our tests."], "caution": "Some of these results are doubtful; see the notes after them.", "structure": {"cell": {"a": 3.183, "c": 5.183}, "sites": [["Ga", "2b", "1/3", "2/3", 0], ["N", "2b", "1/3", "2/3", 0.3768]], "relaxed_in": "r²SCAN", "starting_structure": "a calculated one from the Materials Project"}, "values": {"host_band_gap_eV": 3.2, "stable_charges": [0], "transition_levels": []}, "ground_state": {"method": "r²SCAN", "program": "our DFT code", "energy_above_hull_meV_per_atom": 0, "magnetic_order": "none"}, "notes_on_the_results": {"notes": ["VASP then relaxed the perfect cell and two of the defect's structures in HSE06, on the same lattice. The perfect cell's atoms hardly moved. The valence-band top is the perfect cell's highest level, moved by r²SCAN's step from its k-point to the true top, and the gap of 3.2 eV is HSE06's by our DFT code.", "With r²SCAN, VASP also relaxed the states that are stable or nearly so in a larger supercell, of 140 atoms whose images lie 12.2 Å apart, and corrected them likewise. That changed their energies by −0.15 eV at 0. HSE06 wasn't run in that cell, and its energies at those charges are given the same changes.", "The defect is neutral at every Fermi level, with no level found in the gap. No positive state was found to be stable in the gap (though the crossing (+2/0) lies only 0.44 eV inside the valence band). No negative state was found to be stable in the gap.", "Counting from the valence-band top, the study from r²SCAN's energies, in the same gap, has no level in the gap.", "At a charge of 0, it has 4 N at 1.67 Å, where Ga had 4 N at 1.95 Å.", "The defect's own relaxation in HSE06 gained 0.01 eV at +2 and 0.01 eV at 0.", "HSE06 often makes so wide a gap too narrow, by a few tenths of an eV or, in the widest, by over 2 eV, so levels may lie further from one edge or both than is given, and one just inside the true gap may be missed.", "The functionals r²SCAN and HSE06 agree that this defect stays neutral, with no donor or acceptor level. These results aren't independent: the hybrid starts from r²SCAN's structures and spins and tries no other charge, and r²SCAN takes HSE06's band edges. The defect wasn't calculated in DD-RSH-CAM.", "Across a series of dopants on Ga's site in this crystal, r²SCAN, HSE06 and DD-RSH-CAM mostly agree on the trend of the levels that all three give as values. Among 13 dopants, 24 pairs of those levels have the same charges and lie at least 5% of the gap apart in some functional, and all three put 23 of these pairs in the same order. That leaves out any level that one of them doesn't settle, on which they may agree less. On whether a dopant can turn positive, negative, both or neither anywhere in the gap, they agree for 11 of the 13 whose stable charges all three give."]}, "run_times": {"this_property": ["Our DFT code, r²SCAN single point (4 atoms, 245 k-points): 5 s on 4 vCPUs (AMD EPYC).", "Our DFT code, HSE06 single point (4 atoms, 245 k-points): 9 s on 16 vCPUs (AMD EPYC).", "Our DFT code, r²SCAN single point with band energies (4 atoms, 486 k-points, bands at 4 k-points): 3 s on 4 vCPUs (AMD EPYC).", "Our DFT code, r²SCAN DFPT Γ-point phonons, permittivity and Born charges with their ground state (4 atoms, 486 k-points, further k-points of its own for the field's response): 17 s on 4 vCPUs (AMD EPYC).", "pydefect, finite-size charge corrections, 19 runs: 2 to 3 s each on 4 vCPUs (AMD EPYC), summing to 44 s.", "Its runs, timed or not, include those on the perfect crystal, and the semilocal search for the defect's structures."]}}